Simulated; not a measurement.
{"formula": "AgBSe2", "space_group": "P-1", "property": "spin–orbit splittings at the band edges", "method": {"name": "r²SCAN with spin–orbit coupling", "program": "dft", "known_error": "In our tests on 11 semiconductors with no atom heavier than tellurium, r²SCAN's split-off energies were typically 5% under the measured ones (in Carrier and Wei, arXiv:cond-mat/0403409), while its gaps are usually too narrow, and its spin splittings have had only one test against measurement (Sakano et al., arXiv:1205.3005)."}, "notes": ["The bands, and so the gap, were made self-consistent with spin–orbit coupling, with no atom moved.", "The crystal has an inversion, which with time reversal keeps every level twofold, so no band's spins are split.", "The remaining notes are on the crystal's structure and ground state.", "r²SCAN+rVV10 puts Cu's and Ag's filled d levels too high, so such a compound's gap is typically 0.6 to 1.1 eV too narrow, and can close."], "caution": "The crystal's structure or ground state is in some doubt; see the notes after the results.", "structure": {"cell": {"a": 4.411, "b": 7.189, "c": 7.056, "alpha": 59.59, "beta": 85.59, "gamma": 88.16}, "sites": [["Ag", "2i", 0.245, 0.1204, 0.5056], ["B", "2i", 0.1033, 0.5802, 0.6024], ["Se", "2i", 0.1013, 0.7085, 0.2771], ["Se", "2i", 0.2682, 0.6894, 0.7714]], "relaxed_in": "r²SCAN+rVV10", "starting_structure": "a calculated one from the Alexandria database"}, "values": {"r²SCAN_gap_without_the_coupling_eV": 1.15, "r²SCAN_gap_with_the_coupling_eV": 1.13, "valence_top_at": "Γ", "conduction_bottom_at": "Γ", "valence_spin_splitting_meV": 0, "valence_spin_splitting_coefficient_α_eV_Å": 0, "conduction_spin_splitting_meV": 0, "conduction_spin_splitting_coefficient_α_eV_Å": 0}, "ground_state": {"method": "r²SCAN+rVV10", "program": "dft", "energy_above_hull_meV_per_atom": 117, "magnetic_order": "none"}, "notes_on_the_results": {"notes": ["Without the coupling, neither edge is a threefold level that lies clear of the other bands, so no split-off energy is given.", "The remaining notes are on the crystal's structure and ground state.", "Another structure of this formula, one built by analogy with a form of CuBSe₂, in space group I-42d, lies 71 meV per atom below the crystal."]}, "run_times": {"this_property": ["r²SCAN single point (8 atoms, 60 k-points): 9 s on 4 vCPUs (AMD EPYC).", "r²SCAN single point (8 atoms, 210 k-points): 9 s on 16 vCPUs (AMD EPYC).", "r²SCAN single point with band energies (8 atoms, 60 k-points, bands at 178 k-points): 8 s on 16 vCPUs (AMD EPYC).", "r²SCAN single point with band energies (8 atoms, 60 k-points, bands at 22 k-points): 10 s on 4 vCPUs (AMD EPYC).", "r²SCAN+SOC single point with band energies (8 atoms, 60 k-points, with a search for the band edges over many further k-points): 12 s on 16 vCPUs (AMD EPYC).", "Together these used 9.0 vCPU-minutes."]}}